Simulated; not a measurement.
{"formula": "MgFe2Mo2O8Cl2", "space_group": "C2/m", "property": "magnetic ordering temperature, exchange couplings and magnons", "method": {"name": "r²SCAN+U (U = 2.5 eV on Fe and 2.7 eV on Mo) fit to collinear orders' energies, with a classical Monte Carlo", "program": "The DFT code and UppASD 6.0.2", "known_error": "On oxides and fluorides with a U it was mostly too low, and came within a quarter of the measured ordering temperature for 7 of 9 in our first test but only 1 of 11 in a second, where it gave 0.1 to 2 times the measured one, and it was far too high for a ferromagnetic iodide."}, "notes": ["The couplings are from the energies of collinear orders, with the relaxed crystal held. 16 runs were made, in cells of up to 30 atoms. The k-meshes have 20 to 40 points.", "The magnons are from linear spin-wave theory without anisotropy.", "The Curie–Weiss temperature is much rougher than an ordering temperature, and can have the wrong sign where couplings compete.", "A coupling's neighbours are the number of such pairs that an atom of its first site has, on average.", "With the same couplings, quantum spins S would have mean-field and Curie–Weiss temperatures (S + 1)/S times as large as these classical ones.", "With a U the couplings and magnons may still be too strong. Classical spins order too low, which can hide that in the temperature.", "The remaining notes are on the crystal's structure and ground state.", "In our tests on oxides, the gap in r²SCAN with a U missed measured ones by 0.5 eV on average, and was about as often too wide as too narrow.", "r²SCAN+U can choose the wrong magnetic order, or give one to a crystal that really has none."], "structure": {"cell": {"a": 9.912, "b": 9.901, "c": 5.118, "beta": 91.63}, "sites": [["Mg", "2a", 0, 0, 0], ["Fe", "4i", 0.2515, 0, 0.3153], ["Mo", "4h", 0, 0.2417, 0.5], ["O", "8j", 0.0809, 0.1356, 0.267], ["O", "8j", 0.1199, 0.343, 0.6609], ["Cl", "4i", 0.2302, 0, 0.8097]], "relaxed_in": "r²SCAN+U (U = 2.5 eV on Fe and 2.7 eV on Mo)", "starting_structure": "a calculated one from the Materials Project"}, "values": {"neel_temperature_K": 31, "mean_field_temperature_K": 68, "curie_weiss_temperature_K": -68, "model_keeps_the_order": true, "magnon_bandwidth_meV": 8.8, "fastest_magnon_speed_km_per_s": 6.3, "slowest_magnon_speed_km_per_s": 1.5, "mean_spins_with_what_they_induce_μB": {"Fe": 4.0}, "chief_couplings": [{"pair": "Fe–Fe", "distance_Å": 5.12, "neighbours": 2, "spins": "opposed", "J_meV": -7.42}, {"pair": "Fe–Fe", "distance_Å": 5.23, "neighbours": 1, "spins": "opposed", "J_meV": -1.47}, {"pair": "Fe–Fe", "distance_Å": 5.3, "neighbours": 2, "spins": "opposed", "J_meV": -0.44}, {"pair": "Fe–Fe", "distance_Å": 5.38, "neighbours": 1, "spins": "opposed", "J_meV": -0.45}]}, "ground_state": {"method": "r²SCAN+U", "program": "dft", "energy_above_hull_meV_per_atom": 17, "magnetic_order": "antiferromagnetic"}, "notes_on_the_results": {"notes": ["They are fitted to E = −Σ J e·e over pairs of unit vectors, so a positive J favours parallel spins. There are 7 couplings, out to 6.0 Å, which take in those of longer bonds. Of the couplings, 3 are too small to tell from none, and taken as none. The fit misses the energies by 0.08 meV per spin, where those energies span 18 meV per spin.", "All of one atom's couplings add up to: Fe +17.6 meV. In such a sum each counts as positive where it favours this order. In the model, parallel spins lie 18 meV per spin above this order, with the structure held.", "In the model this order is stable against every small turn, so no spiral, canting or other order lies lower."]}, "run_times": {"this_property": ["r²SCAN+U single point, 14 runs (30 atoms, spin-polarised): from 14 s to 48 s (both of those: 24 k-points) on 16 vCPUs (Intel Xeon), summing to 5.3 min.", "r²SCAN+U single point, 2 runs (15 atoms, 40 k-points, spin-polarised): 18 s each on 4 vCPUs (Intel Xeon).", "UppASD, classical Heisenberg Monte Carlo temperature scan with the model's ground state and spin waves (4 spins and 12 couplings per cell, supercells of some thousands of spins): 20 s on 16 vCPUs (AMD EPYC).", "Together these used 93 vCPU-minutes."]}}